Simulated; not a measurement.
{"formula": "EuPdIn2", "space_group": "Cmcm", "property": "magnetic ground state among collinear orders", "method": {"name": "r²SCAN", "program": "dft", "known_error": "On compounds whose moments are Eu's in our tests, it told rightly whether a magnet has a net moment or is an antiferromagnet in 40 of 65, gave a net moment to 25 of the 51 antiferromagnets, and gave moments to all 6 that have no magnetic order. Its competing phases and elements may have used one too. Put on one zero, their energies agreed within 0.13 meV per atom in nine of ten, but about one magnetic run in fifty ended in another state."}, "notes": ["The moments are spins alone, and a site's is that within a sphere whose radius is about 0.4 of its atom's shortest bond.", "The polarisation is averaged over about 0.1 eV.", "Eu's filled 4f levels lie too high, and can add states of one spin at the Fermi level, so the polarisation may be far too large.", "r²SCAN puts Eu's filled 4f levels too high, which narrows the gap of a compound of divalent Eu or closes it, and its volume can be 5% too small.", "r²SCAN can choose the wrong magnetic order in a metal."], "caution": "Some of these results are doubtful; see the notes after them.", "structure": {"cell": {"a": 4.555, "b": 10.58, "c": 7.827}, "sites": [["Eu", "4c", 0, 0.0653, 0.25], ["Pd", "4c", 0, 0.7836, 0.25], ["In", "8f", 0, 0.3533, 0.053]], "relaxed_in": "r²SCAN", "starting_structure": "a calculated one from the Materials Project"}, "values": {"magnetic_order": "ferromagnetic", "kind_of_order_is_decided_in_this_method": true, "net_moment_μB_per_formula_unit": 7.12, "magnetisation_T": 0.88, "site_moments_μB": {"Eu": 6.8}, "spin_polarisation_at_fermi_level_percent": 44, "list_of_orders": [{"order": "parallel spins", "energy_meV_per_magnetic_atom": 0}, {"order": "spins opposed in half of the Eu–Eu pairs at 4.16 Å and none at 4.55 Å", "energy_meV_per_magnetic_atom": 7.5}, {"order": "spins opposed in half of the Eu–Eu pairs at 4.16 Å and all at 4.55 Å", "energy_meV_per_magnetic_atom": 8.2}, {"order": "spins opposed in half of the Eu–Eu pairs at 4.16 Å and half at 4.55 Å", "energy_meV_per_magnetic_atom": 8.4}, {"order": "spins opposed in all of the Eu–Eu pairs at 4.16 Å and all at 4.55 Å", "energy_meV_per_magnetic_atom": 8.7}]}, "ground_state": {"method": "r²SCAN", "program": "dft", "energy_above_hull_meV_per_atom": 0}, "notes_on_the_results": {"notes": ["By their coarse meshes of k-points, the list's energies can be several meV off.", "Learned potentials relaxed some other structures of this formula and put them higher, and DFT didn't calculate them, so one may still be lower.", "This is the lowest state found from ten collinear starts. The list's distances and energies, per Eu, are from rougher runs with fewer k-points, on the structure relaxed from parallel spins. With the full k-points, and relaxed only where that promised a gain, the best other state lies 7.5 meV per Eu higher. The list leaves out further states, from +9.0 up."]}}